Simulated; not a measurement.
{"formula": "CaInP", "space_group": "Pnma", "property": "effective masses", "method": {"name": "r²SCAN+rVV10 without spin–orbit coupling or phonons, as the bare bands' conductivity masses, averaged over each edge's carriers at 300 K", "program": "The DFT code and BoltzTraP2 26.3.1", "known_error": "In our tests against HSE06 with spin–orbit coupling, r²SCAN's mean masses were 8% off for the electrons of 12 semiconductors and 13% off for the holes of nine, which were mostly too light."}, "notes": ["A carrier's mass is the harmonic mean over directions.", "The distance to the next band is the least at one k-point, among the states within 0.1 eV of the edge.", "Coordinates of k are in the reciprocal axes of the conventional cell."], "caution": "The crystal's structure or ground state is in some doubt; see the notes after the results.", "structure": {"cell": {"a": 10.81, "b": 4.17, "c": 6.728}, "sites": [["Ca", "4c", 0.093, 0.25, 0.2003], ["In", "4c", 0.1266, 0.25, 0.6816], ["P", "4c", 0.3201, 0.25, 0.4328]], "relaxed_in": "r²SCAN+rVV10", "starting_structure": "a calculated one from the Alexandria database"}, "values": {"electron_mass_mₑ": 0.92, "electron_masses_by_direction_mₑ": {"along a": 0.76, "along b": 0.79, "along c": 1.4}, "electron_density_of_states_mass_mₑ": 2.6, "effective_density_of_conduction_states_at_300_K_per_cm3": 1e+20, "conduction_bottom_at": "near k = (0, 0.47, 0.13)", "distance_to_the_next_conduction_band_eV": 0.0, "hole_mass_mₑ": 0.23, "hole_masses_by_direction_mₑ": {"along c": 0.11, "along a": 0.33, "along b": 1.3}, "hole_density_of_states_mass_mₑ": 0.8, "effective_density_of_valence_states_at_300_K_per_cm3": 1.8e+19, "valence_top_at": "near k = (0.01, 0.06, 0.28)", "distance_to_the_next_valence_band_eV": 0.96}, "ground_state": {"method": "r²SCAN+rVV10", "program": "dft", "energy_above_hull_meV_per_atom": 95, "magnetic_order": "none"}, "notes_on_the_results": {"notes": ["The remaining notes are on the crystal's structure and ground state.", "In r²SCAN+rVV10, a gap as narrow as this crystal's is often half the real one, or less."]}, "run_times": {"this_property": ["r²SCAN+rVV10 single point with band energies, 6 runs (12 atoms, 80 k-points): from 7 s (bands at 42 k-points) to 22 s (bands at 320 k-points) on 16 vCPUs, summing to 85 s.", "r²SCAN+rVV10 single point with band energies (12 atoms, 80 k-points, bands at 1 k-point): 10 s on 4 vCPUs (AMD EPYC).", "BoltzTraP2, band interpolation and Boltzmann transport (12 atoms, 6 bands, 749 irreducible k-points): 15 s on 4 vCPUs (AMD EPYC).", "Together these used 24 vCPU-minutes."]}}